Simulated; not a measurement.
{"what": "The passage of one Co atom through monolayer h-BN with no defect, at 2% biaxial tension.", "series": ["Metals through monolayer h-BN with no defect, at 2% biaxial tension (the metal changes)", "Co through monolayer h-BN with no defect, under biaxial tension (the strain changes)"], "method": "Plane-wave PAW DFT in our DFT code, with a smooth cutoff about 510 eV, Gaussian smearing of 0.01 eV, a dipole correction and a search for lower electronic states at each minimum and top. Structures, and every value that names no other method, are from r²SCAN+rVV10 on Γ alone, at its own lattice constant. The values of HSE06+rVV10, rev-vdW-DF2, RPBE are single points at those structures, and not their own minima or saddles. HSE06's rVV10 has our DFT code's own fitted damping. RPBE has no dispersion. The periodic cell is neutral, with one guest, and the sheet free-standing, with no substrate, metal film or field. Energies are static, with no zero-point or thermal terms, and with collinear spin and no spin–orbit coupling.", "search": "The learned potential PET-MAD-S 1.6 proposed the structures: it dropped the atom on up to ten spots of each face (or of one, where they're alike) and put it at 16 random places in the sheet, all within 2.3 Å of the cell's middle, and relaxed 6 ways through, of which 1 had its minima relaxed in DFT. The minima and tops given here were then relaxed in r²SCAN+rVV10, with every atom free and the cell fixed, the tops by a climbing elastic band. The atom was also dropped on any of the usual sites that those lacked in r²SCAN+rVV10 itself. The path is the lowest over all those hops, which may be joined through copies by symmetry. Hops that looked far lower than the highest weren't climbed. No path was tried on which the atom stays behind in place of one of the sheet's, so a lower route may exist.", "lab_check": "The barriers are unchecked, as we found no measured one for a metal's passage through a known opening. Against related measurements, mostly on supported sheets or bulk crystals, r²SCAN+rVV10 missed two of our marks. Taking a top under the free atom's energy plus 0.3 eV as passable, it gave 4 of 5 reported outcomes (3 of them inferred with DFT's help), but not the only one that was blocked, Au at bilayer silica. For K on graphene it gave a binding 46% (0.46 eV) stronger, and a height just over 7% lower, than those on graphite, against marks of 25% and 7%. It met our marks on 6 bond lengths in graphene's holes (1.2% off on average; 4 are EXAFS fits of N-doped carbon powders) and on adatoms' sites and magnetism (5 of 6 right, but not Co's site).", "known_errors": "The search can miss a lower path or minimum. A second one, with other random starts and twice the effort, moved 5 of 58 random cases' barriers by over 0.1 eV: one down by 0.4 eV (53%), and four up by 8 to 14%. Another learned potential led DFT to a barrier over 0.1 eV lower in 2 of 27 (by 4 to 5%), and to such a deeper minimum in 1 of 28 (by 7% of its binding). Cells about twice as large moved 10 barriers by 0.05 eV on average (1.5% of their mean, but 45% of the smallest), and their binding energies by up to 7%, though the cases that depend most on the k-mesh weren't among them. In 4 cases VASP, on the same structures, differed by up to 0.02 eV in the barrier (at most 8%) and up to 0.13 eV in the binding energy (29% of that one).", "definitions": "A minimum counts if the guest has pulled none of the sheet's atoms from its place, or else only where no other was found. A landing is the lowest such one that an atom dropped from that side relaxed into, which can lie within the sheet, or at which the proposed paths stopped at over 0.5 Å from the middle on that side, if the way from there has the same top. A barrier is the path's top over that landing, so it leaves out the energy to get away again afterwards. The binding energy is the free atom's and the empty sheet's, less that of the deepest minimum that counts, which needn't lie on the path. A height is over the sheet's middle plane, as that lies about the atom. The solid metal is hcp Co.", "empty_sheet": {"cell": "B36N36", "unstrained_lattice_constant_A": 2.499, "faces_are_alike": true, "widest_straight_channel_radius_to_the_nuclei_A": 1.47, "buckling_A": 0.0, "cell_moment_muB": {"r²SCAN+rVV10": 0.0, "HSE06+rVV10": 0.0, "rev-vdW-DF2": 0.0, "RPBE": 0.0}, "highest_filled_and_lowest_empty_level_from_the_upper_vacuum_eV": {"r²SCAN+rVV10": [-6.12, -0.92], "HSE06+rVV10": [-6.66, -1.05]}}, "free_atom_moment_muB": {"r²SCAN+rVV10": 3.0, "HSE06+rVV10": 3.0, "rev-vdW-DF2": 3.0, "RPBE": 3.0}, "outcome": "In r²SCAN+rVV10 the cell's moment is 3 μB at the upper landing and 1 at the top, so the barrier assumes that the spin changes freely on the way.", "energies": {"barrier_from_above_eV": {"r²SCAN+rVV10": 5.15, "HSE06+rVV10": 5.66, "rev-vdW-DF2": 4.55, "RPBE": 4.82}, "binding_energy_eV": {"r²SCAN+rVV10": 0.83, "HSE06+rVV10": 0.32, "rev-vdW-DF2": 0.63, "RPBE": 0.08}, "top_over_the_free_atom_eV": {"r²SCAN+rVV10": 4.32, "HSE06+rVV10": 5.33, "rev-vdW-DF2": 3.92, "RPBE": 4.74}, "deepest_minimum_over_the_solid_metal_eV": {"r²SCAN+rVV10": 4.06}, "top_over_the_solid_metal_eV": {"r²SCAN+rVV10": 9.21}}, "agreement": {"barrier_from_above": "The 4 functionals span 1.11 eV (22% of r²SCAN+rVV10's value), and agree on the sign.", "binding_energy": "The 4 functionals span 0.75 eV (90% of r²SCAN+rVV10's value), and agree on the sign.", "top_over_the_free_atom": "The 4 functionals span 1.41 eV (33% of r²SCAN+rVV10's value), and agree on the sign."}, "rates": {"about": "log₁₀ of the passages a second of an atom at the upper landing, by Arrhenius's law with an assumed, and not calculated, attempt frequency of 10¹³ per second. It leaves out getting away on the far side, and the atom's leaving by easier ways.", "at_100_C": {"r²SCAN+rVV10": -56.6, "HSE06+rVV10": -63.4, "rev-vdW-DF2": -48.5, "RPBE": -52.1, "spread_in_decades": 15.0}, "at_400_C": {"r²SCAN+rVV10": -25.6, "HSE06+rVV10": -29.4, "rev-vdW-DF2": -21.1, "RPBE": -23.1, "spread_in_decades": 8.3}}, "landing_from_above": {"height_A": 1.8, "nearest_neighbours_A": {"B": [2.33, 2.33, 2.33], "N": [2.34, 2.34, 2.34]}, "guest_hirshfeld_moment_muB": 2.78, "guest_bader_charge_e": 0.13, "largest_move_of_a_sheet_atom_A": 0.03, "cell_moment_muB": {"r²SCAN+rVV10": 3.0, "HSE06+rVV10": 3.0, "rev-vdW-DF2": 3.0, "RPBE": 3.0}, "highest_filled_and_lowest_empty_level_from_the_upper_vacuum_eV": {"r²SCAN+rVV10": [-3.96, -2.12], "HSE06+rVV10": [-3.93, -1.97]}}, "top_of_the_path": {"height_A": -0.41, "nearest_neighbours_A": {"B": [1.78, 1.83, 2.2], "N": [1.79, 1.87]}, "guest_hirshfeld_moment_muB": 1.04, "guest_bader_charge_e": 0.33, "sheet_bonds_opened": ["B–N from 1.47 to 2.76 Å", "B–N from 1.47 to 2.43 Å"], "largest_move_of_a_sheet_atom_A": 1.16, "cell_moment_muB": {"r²SCAN+rVV10": 1.0, "HSE06+rVV10": 1.0, "rev-vdW-DF2": 1.0, "RPBE": 1.0}, "highest_filled_and_lowest_empty_level_from_the_upper_vacuum_eV": {"r²SCAN+rVV10": [-4.51, -2.84], "HSE06+rVV10": [-5.44, -1.97]}, "energy_of_bending_the_sheet_alone_eV": 8.66}, "path": {"about": "From above to below, in r²SCAN+rVV10. Energies count from the landing from above, and the images' include the smearing's entropy.", "steps": [{"minimum_eV": 0.0, "height_A": 1.8, "nearest_neighbours_A": {"B": [2.33, 2.33, 2.33], "N": [2.34, 2.34, 2.34]}}, {"hop": "climbed", "top_eV": 5.15, "images_height_A": [1.8, 1.81, 1.29, 0.84, 0.48, -0.41, -1.35, -1.77, -1.8], "images_eV": [0.0, 0.25, 3.66, 4.19, 4.42, 5.15, 3.75, 0.5, 0.0], "images_cell_moment_muB": [3.0, 3.0, 1.0, 1.0, 1.0, 1.0, 3.0, 3.0, 3.0]}, {"minimum_eV": 0.0, "height_A": -1.8, "nearest_neighbours_A": {"B": [2.33, 2.33, 2.33], "N": [2.34, 2.34, 2.34]}}]}, "structures": {"about": "Cartesian positions in Å, from r²SCAN+rVV10, of the guest and of 24 of the sheet's atoms about its way.", "cell": [[15.296, 0.0, 0.0], [-7.648, 13.247, 0.0], [0.0, 0.0, 14.0]], "empty": ["B 0.00 1.47 0.00", "N 1.27 0.74 0.00", "B -1.27 3.68 0.00", "N 0.00 2.94 0.00", "B 2.55 -2.94 0.00", "B 1.27 -0.74 0.00", "N 2.55 -1.47 0.00", "B 2.55 1.47 0.00", "N 3.82 0.74 0.00", "B 1.27 3.68 0.00", "N 2.55 2.94 0.00", "B 3.82 -0.74 0.00", "N -3.82 0.74 0.00", "B -2.55 -2.94 0.00", "N -1.27 -3.68 0.00", "B -3.82 -0.74 0.00", "N -2.55 -1.47 0.00", "B -2.55 1.47 0.00", "N -1.27 0.74 0.00", "N -2.55 2.94 0.00", "B 0.00 -2.94 0.00", "N 1.27 -3.68 0.00", "B -1.27 -0.74 0.00", "N 0.00 -1.47 0.00"], "landing_from_above": ["Co 0.00 0.00 1.78", "B 0.00 1.49 0.00", "N 1.28 0.74 -0.03", "B -1.28 3.69 0.00", "N 0.00 2.96 -0.01", "B 2.55 -2.95 0.00", "B 1.29 -0.75 -0.01", "N 2.56 -1.48 -0.01", "B 2.56 1.48 0.00", "N 3.83 0.74 0.00", "B 1.28 3.69 0.00", "N 2.55 2.95 0.00", "B 3.83 -0.74 0.00", "N -3.83 0.74 0.00", "B -2.55 -2.95 0.00", "N -1.28 -3.68 0.00", "B -3.83 -0.74 0.00", "N -2.56 -1.48 -0.01", "B -2.56 1.48 0.00", "N -1.28 0.74 -0.03", "N -2.55 2.95 0.00", "B 0.00 -2.96 0.00", "N 1.28 -3.68 0.00", "B -1.29 -0.75 0.00", "N 0.00 -1.48 -0.03"], "top_of_the_path": ["Co -0.27 0.55 -0.25", "B -0.39 1.89 0.92", "N 1.48 0.59 -0.63", "B -1.35 3.84 0.43", "N -0.04 3.22 0.74", "B 2.59 -3.01 -0.19", "B 1.42 -0.83 -0.45", "N 2.64 -1.56 -0.24", "B 2.58 1.42 -0.24", "N 3.87 0.70 -0.13", "B 1.27 3.73 0.26", "N 2.50 2.91 0.03", "B 3.88 -0.77 -0.17", "N -3.83 0.76 0.20", "B -2.55 -3.01 -0.10", "N -1.27 -3.74 -0.17", "B -3.80 -0.72 0.07", "N -2.55 -1.54 -0.05", "B -2.67 1.59 0.54", "N -1.47 1.05 1.10", "N -2.62 3.06 0.37", "B 0.04 -3.05 -0.27", "N 1.31 -3.75 -0.21", "B -1.25 -1.00 -0.18", "N 0.06 -1.61 -0.42"]}, "run_times": ["relaxation with r²SCAN+rVV10 in our DFT code (2 atoms): 4 s on 8 vCPUs (AMD EPYC).", "starting structures, relaxed by the learned potential PET-MAD-S 1.6 (72 atoms): 57 s on 4 vCPUs (AMD EPYC).", "r²SCAN+rVV10 relaxations in our DFT code, with searches for lower electronic states, 7 runs (72 to 73 atoms): 24 to 658 s each on 16 vCPUs (AMD EPYC).", "a search for resting places and paths, by the learned potential PET-MAD-S 1.6 (73 atoms): 767 s on 8 vCPUs (Intel Xeon).", "r²SCAN+rVV10 climbing elastic band in our DFT code, with a search for lower electronic states at its top (73 atoms): 1,081 s on 16 vCPUs (AMD EPYC).", "single points in our DFT code, with searches for lower electronic states, by r²SCAN+rVV10, rev-vdW-DF2, RPBE, 4 runs (1 to 73 atoms): 75 to 174 s each on 16 vCPUs (AMD EPYC).", "HSE06+rVV10 single point in our DFT code, started from r²SCAN+rVV10's, with searches for lower electronic states, 4 runs (1 to 73 atoms): 16 to 36 s each on one H200.", "single points in our DFT code, with searches for lower electronic states, by r²SCAN+rVV10 (72 atoms): 52 s on 16 vCPUs (AMD EPYC).", "r²SCAN+rVV10 relaxation of the solid metal in our DFT code (2 atoms): 12 s on 8 vCPUs (AMD EPYC)."]}